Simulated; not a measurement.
{"formula": "Ca4Mn3AlO10", "space_group": "Pm", "property": "band gap", "method": {"name": "HSE06, without phonons or spin–orbit coupling", "program": "dft", "known_error": "In our tests on 44 magnetic insulators of 3d metals, HSE06 missed the measured gap, mostly an edge of absorption, by 0.7 eV on average, and was usually too wide."}, "notes": ["The least direct gap is taken within one spin.", "HSE06 can hold up moments and open a false gap in a compound that is really a metal, as many with one d electron or a mixed valence are.", "Coordinates of k are in the reciprocal axes of the conventional cell.", "The remaining notes are on the crystal's structure and ground state.", "r²SCAN+U can choose the wrong magnetic order, or give one to a crystal that really has none."], "caution": "The crystal's structure or ground state is in some doubt; see the notes after the results.", "structure": {"cell": {"a": 7.429, "b": 7.506, "c": 7.768, "beta": 92.02}, "sites": [["Ca", "2c", 0, 0.2299, 0], ["Ca", "2c", 0.0445, 0.2369, 0.4438], ["Ca", "2c", 0.5265, 0.2323, 0.5006], ["Ca", "2c", 0.5318, 0.2365, 0.9606], ["Mn", "1a", 0.2897, 0, 0.2351], ["Mn", "1a", 0.284, 0, 0.737], ["Mn", "1a", 0.7662, 0, 0.2352], ["Mn", "1a", 0.7837, 0, 0.7386], ["Mn", "1b", 0.2754, 0.5, 0.1903], ["Mn", "1b", 0.7474, 0.5, 0.241], ["Al", "1b", 0.223, 0.5, 0.7453], ["Al", "1b", 0.8065, 0.5, 0.6832], ["O", "1a", 0.0287, 0, 0.2116], ["O", "1a", 0.0352, 0, 0.7715], ["O", "1a", 0.2668, 0, 0.4836], ["O", "1a", 0.3256, 0, -0.0073], ["O", "1a", 0.5353, 0, 0.7121], ["O", "1a", 0.7457, 0, -0.0083], ["O", "1a", 0.7883, 0, 0.4852], ["O", "1b", 0.0176, 0.5, 0.259], ["O", "1b", 0.028, 0.5, 0.6092], ["O", "1b", 0.1477, 0.5, 0.9548], ["O", "1b", 0.5161, 0.5, 0.1092], ["O", "1b", 0.6671, 0.5, 0.4932], ["O", "2c", 0.3051, 0.2553, 0.2606], ["O", "2c", 0.33, 0.2969, 0.7116], ["O", "2c", 0.7502, 0.2505, 0.2306], ["O", "2c", 0.7729, 0.2979, 0.7889]], "relaxed_in": "r²SCAN+U (U = 1.7 eV on Mn)", "starting_structure": "a calculated one from the Materials Project"}, "values": {"band_gap_eV": 1.69, "gap_type": "indirect", "valence_top_at": "zone-boundary point k = (0.5, 0.5, −0.5)", "conduction_bottom_at": "Γ", "least_direct_gap_eV": 2.04, "least_direct_gap_at": "Γ", "sizes_of_the_largest_moments_within_atomic_spheres_μB": {"Mn": 3.28}}, "ground_state": {"method": "r²SCAN+U", "program": "dft", "energy_above_hull_meV_per_atom": 68, "band_gap_eV": 0.38, "magnetic_order": "ferrimagnetic"}, "notes_on_the_results": {"notes": ["Both edges belong to the majority spin.", "The remaining notes are on the crystal's structure and ground state.", "In rougher runs, whose k-points may differ, another magnetic order lies only 1.9 meV per Mn above the one that is given, and has a gap in r²SCAN+U that is about 0.3 eV wider."]}, "run_times": {"this_property": ["HSE06 single point with band energies (36 atoms, 3×3×3 k-mesh, bands at 7 k-points, spin-polarised): 1.9 min on 32 vCPUs (AMD EPYC)."]}}